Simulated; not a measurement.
{"formula": "C10H8N6Se2Zn", "space_group": "Cmce", "property": "effective masses", "method": {"name": "r²SCAN+rVV10 without spin–orbit coupling or phonons, as the bare bands' conductivity masses, averaged over each edge's carriers at 300 K", "program": "The DFT code and BoltzTraP2 26.3.1", "known_error": "We have no test on bands as narrow as its holes', whose masses depend strongly on the functional, and whose real carriers often hop as small polarons, while in our tests the electrons' masses of 12 semiconductors were 8% off HSE06's."}, "notes": ["The layers lie in the ac plane.", "A carrier's mass is the harmonic mean over directions.", "The distance to the next band is the least at one k-point, among the states within 0.1 eV of the edge.", "Spin–orbit coupling splits a degenerate valence top, and can make the holes' density-of-states mass lighter.", "Coordinates of k are in the reciprocal axes of the conventional cell.", "The remaining notes are on the crystal's structure and ground state.", "The gap in r²SCAN+rVV10 is typically 20 to 30% too narrow, by our tests."], "caution": "Some of these results are doubtful; see the notes after them.", "structure": {"cell": {"a": 9.405, "b": 15.651, "c": 8.78}, "sites": [["Zn", "4a", 0, 0, 0], ["C", "8e", 0.25, 0.0254, 0.25], ["C", "8e", 0.25, 0.1962, 0.25], ["C", "8f", 0, 0.1194, 0.7293], ["C", "16g", 0.1728, 0.15, 0.1445], ["N", "8f", 0, 0.1021, 0.86], ["N", "16g", 0.1672, 0.0645, 0.1482], ["H", "8e", 0.25, 0.2654, 0.25], ["H", "8e", 0.25, 0.4563, 0.25], ["H", "16g", 0.1129, 0.1814, 0.0553], ["Se", "8f", 0, 0.1435, 0.5339]], "relaxed_in": "r²SCAN+rVV10", "starting_structure": "a measured one from the Crystallography Open Database"}, "values": {"electron_mass_mₑ": 2.0, "electron_masses_by_direction_mₑ": {"along a": 0.94, "along c": 3.4, "along b": 6.1}, "electron_mass_within_layers_mₑ": 1.5, "electron_density_of_states_mass_mₑ": 2.4, "effective_density_of_conduction_states_at_300_K_per_cm3": 9.5e+19, "conduction_bottom_at": "Γ", "distance_to_the_next_conduction_band_eV": 0.07, "hole_mass_mₑ": 6.5, "hole_masses_by_direction_mₑ": {"along c": 2.9, "along a": 14, "along b": 22}, "hole_mass_within_layers_mₑ": 4.8, "hole_density_of_states_mass_mₑ": 14, "effective_density_of_valence_states_at_300_K_per_cm3": 1.3e+21, "valence_top_at": "zone-boundary point k = (0, 0, 0.5)", "distance_to_the_next_valence_band_eV": 0.0}, "ground_state": {"method": "r²SCAN+rVV10", "program": "dft", "energy_above_hull_meV_per_atom": 270, "magnetic_order": "none"}, "notes_on_the_results": {"notes": ["Two bands meet at the valence top, to within 5 meV.", "HSE06 puts the valence top at zone-boundary point k = (0, 1, 0.5), so the holes' masses may differ from these.", "The remaining notes are on the crystal's structure and ground state.", "Its volume ends 6% smaller and its cell's b ends 6% shorter than in the measured structure from which it began. The calculation leaves out thermal and zero-point expansion."]}, "run_times": {"this_property": ["r²SCAN+rVV10 single point with band energies, 6 runs (54 atoms, 16 k-points): from 10 s (bands at 1 k-point) to 68 s (bands at 320 k-points) on 16 vCPUs (AMD EPYC), summing to 3.9 min.", "BoltzTraP2, band interpolation and Boltzmann transport (54 atoms, 11 bands, 407 irreducible k-points): 6 s on 4 vCPUs (AMD EPYC).", "Together these used 62 vCPU-minutes."]}}